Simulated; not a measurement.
{"property": "binding energies and charge levels of a defect pair", "host": "4H-SiC", "formula": "SiC", "space_group": "P6_3mc", "defect": "Ge on a site of Si next to P on a site of C", "symbol": "Ge_Si–P_C", "method": "The defects' values and the gaps are calculated by DFT, and not measured. The main ones are the hybrid HSE06's, with r²SCAN's beside them where those were obtained. The program is the DFT code, a plane-wave PAW code, at 420 eV, with one mean-value k-point in each supercell. In every functional the cell is held at r²SCAN's lattice, and the host's sites and the distances between them are r²SCAN's. At each charge r²SCAN relaxed many starts in the small cell (sites, bonds made or broken, spins and random moves), and the best of those in the main cell. HSE06 then relaxed the best few at the charges that might be stable, with further starts where a carrier might settle on one atom. In the main cell the lowest states' energies add r²SCAN's change from that k-point to a 2×2×2 mesh. Charged cells have Kumagai and Oba's correction (Phys. Rev. B 89, 195205), by our own code, with the static permittivity. Band edges are the perfect crystal's in the same functional, a hybrid's from a coarse mesh plus r²SCAN's change to a fine one, and they aren't shifted to the measured gap. As a check of the size, r²SCAN's lowest structures were relaxed again in the large cell. There is no spin–orbit coupling, dispersion term or vibrational energy. Each run's spin is collinear and fixed. Open shells with no net spin were tried only on dangling bonds in a covalent crystal, or where some moments had turned over by themselves. Holes on separate anions were mostly tried only with parallel spins, so their net spin is undecided.", "known_error": "Against 60 measured levels of pairs, most of them in Si and none a deep one in an oxide, this method's HSE06 missed by 0.09 eV on average and by at most 0.42, so close levels or spins may be in the wrong order, and 14 of the 60 came out metastable or at or beyond a band's edge. Against 18 measured binding energies HSE06 missed by 0.21 eV on average and by at most 0.74, nearly always binding too strongly. Other functionals' values weren't checked against measurements. Levels in wide-gap oxides and nitrides are probably less sure, since they move with the share of exact exchange. The large cell moved about 95% of r²SCAN's levels and bindings by 0.09 eV or less, though it tends to move a layered host's further. Searching 61 defects again, with three times the random moves, found a lower state in HSE06 for 5 of them, by 0.2 to 0.5 eV, and at 7 of 183 stable charges.", "definitions": "The two parts are nearest neighbours of their kinds of site, and an interstitial lies beside its partner or on an atom beside it. A binding energy is the separate parts' energy less the pair's, so it's positive where they attract. At a fixed charge the parts share it in the cheapest way that their counted states allow, which may leave a hole (h⁺) or an electron (e⁻) to the crystal. At a given Fermi level each has its own stable charge, and electrons come and go at that level. A neutral defect is the lowest of its neutral state and its charged ones with their carriers given to the crystal, at the band's edge or self-trapped. Each charge has the lowest sites, shape and spin that were found for it, so a level may join states on unlike sites. Levels are thermodynamic. Stable charges, structures and unlabelled values are HSE06's. A level at or just beyond an edge is of a localised state, and may lie inside the real gap, above all where HSE06's is too narrow. Another functional's values are for the same charges, from its own valence band, and may lie outside its own gap. They're left out where no such state was obtained in it, or its lowest isn't counted. A state isn't counted if a carrier has over 30% of its weight spread on the far half of the atoms, so shallow, hydrogen-like levels are missing, and such a donor or acceptor shows as charged across the gap. Nor is one in which the host breaks down at an extreme charge, by joining its anions with more holes than the parts bring or by further atoms leaving their sites, though most that have a milder charge's shape do count, as do most pairs with v_O at +2. Such states weren't searched in full. A state's energy is its cell's less the perfect cell's, with its electrons exchanged at the valence band's top and no reservoir for its atoms. Its nearest atoms are in Å from its middle. An atom's moment is the spin in its share of the cell, which can be a neighbour's dangling bond's. A small v is a vacancy.", "notes_with_values_in_HSE06_unless_they_name_another_method": [], "band_gap_eV": {"HSE06": 3.14, "r2SCAN": 2.6}, "binding_energies": {"at_fixed_charge": [{"reaction": "Ge_Si(0) + P_C(+1) → Ge_Si–P_C(+1)", "binding_eV": {"HSE06": -0.04, "r2SCAN": -0.03, "r2SCAN_in_the_large_cell": -0.02}}], "by_fermi_level_in_HSE06": [{"fermi_level": "the valence band's top", "reaction": "Ge_Si(0) + P_C(+1) → Ge_Si–P_C(+1)", "binding_eV": {"HSE06": -0.04}}, {"fermi_level": "mid-gap", "reaction": "Ge_Si(0) + P_C(+1) → Ge_Si–P_C(+1)", "binding_eV": {"HSE06": -0.04}}, {"fermi_level": "the conduction band's bottom", "reaction": "Ge_Si(0) + P_C(+1) → Ge_Si–P_C(+1)", "binding_eV": {"HSE06": -0.04}}], "between_neutral_defects_in_HSE06": {"binding_eV": {"HSE06": -0.04}, "with_their_carriers_in_the_crystal": ["Ge_Si–P_C(+1)", "P_C(+1)"]}, "further_apart_in_r2SCAN": {"charge": 1, "about": "Some pairings beyond nearest neighbours, on the nearest pair's kinds of site, each relaxed once at its spin, with no search. A negative energy means that it's bound more strongly.", "pairings": [{"sites_apart_Å": 3.61, "energy_above_the_nearest_pair_eV": {"r2SCAN": -0.05}}]}}, "stable_charges_in_HSE06": [1], "charge_transition_levels": [], "parts_alone": {"Ge_Si": {"stable_charges_in_HSE06": [0], "charge_transition_levels": []}, "P_C": {"stable_charges_in_HSE06": [1], "charge_transition_levels": []}}, "states": [{"method": "HSE06, with r²SCAN's change to the finer mesh in its energy", "charge": 1, "stable_for_fermi_levels_eV": [0.0, 3.14], "net_spin_μB": 0, "structure": "One Ge lies on a 4-fold site of Si, with 3 C at 1.93 Å and 1 P at 2.19 Å. One P lies on a 4-fold site of C, with 3 Si at 2.14 to 2.15 Å and 1 Ge at 2.19 Å. Those two atoms are 2.19 Å apart.", "energy_eV": {"HSE06": -4163.193}, "of_which_Kumagai_Oba_correction_eV": 0.276, "nearest_atoms": ["Ge 0.00 -1.03 0.38", "P 0.00 1.03 -0.38", "C 1.62 -1.75 -0.36", "C -1.63 -1.76 -0.36", "C 0.00 -0.82 2.30", "Si -1.75 1.99 0.38", "Si 1.76 1.99 0.38", "Si 0.00 0.98 -2.53"], "next_state_found": {"method": "HSE06, with r²SCAN's change to the finer mesh in its energy", "higher_by_eV": {"HSE06": 0.1}, "net_spin_μB": 0, "structure": "One Ge lies on a 4-fold site of Si, with 3 C at 1.92 Å and 1 P at 2.19 Å. One P lies on a 4-fold site of C, with 3 Si at 2.14 Å and 1 Ge at 2.19 Å. Those two atoms are 2.19 Å apart."}}], "search": {"charges_tried": [-1, 0, 1, 2, 3], "r2SCAN_relaxations_in_the_small_cell": 220, "r2SCAN_relaxations_in_the_main_cell": 12, "HSE06_relaxations": 3}, "host_crystal": {"lattice": "relaxed in r²SCAN", "primitive_cell_Å": ["3.0775 0.0000 0.0000", "-1.5388 2.6652 0.0000", "0.0000 0.0000 10.0765"], "atoms_Å": ["Si 0.0000 0.0000 10.0762", "Si 0.0000 0.0000 5.0380", "Si 0.0000 1.7768 2.5194", "Si 1.5388 0.8884 7.5577", "C 0.0000 0.0000 1.8885", "C 0.0000 0.0000 6.9268", "C 0.0000 1.7768 4.4143", "C 1.5388 0.8884 9.4526"], "static_permittivity_in_r2SCAN_xx_yy_zz": [9.7, 9.7, 10.4], "supercells": {"small": {"atoms": 96, "nearest_image_Å": 10.7}, "main": {"atoms": 160, "nearest_image_Å": 12.3, "matrix": [[0, 4, 0], [2, -1, -1], [-5, -2, 0]], "k_point": [0.188, 0.145, 0.25]}, "large": {"atoms": 320, "nearest_image_Å": 15.9}}}, "run_times": ["search of many r²SCAN relaxations, four at a time, in the small cell, 8 runs (96 atoms): 427 to 894 s each on 16 vCPUs (AMD EPYC).", "r²SCAN relaxation, in the main cell, 14 runs: 28 to 88 s each on 8 vCPUs (AMD EPYC, Intel Xeon).", "HSE06 band edges, in the primitive cell (8 atoms): 8 s on 32 vCPUs (AMD EPYC).", "r²SCAN band edges, in the primitive cell, 2 runs (8 atoms): 6 to 10 s each on 32 vCPUs (AMD EPYC).", "HSE06 relaxation, in the main cell, 4 runs: 5 s each on one H100.", "r²SCAN single point, in the main cell on 2×2×2 k-points, 8 runs: 31 to 53 s each on 16 vCPUs (AMD EPYC).", "r²SCAN single point, in the main cell, 3 runs: 20 to 22 s each on 8 vCPUs (AMD EPYC).", "r²SCAN relaxation, in the large cell: 31 s on 32 vCPUs (AMD EPYC).", "r²SCAN relaxation, in the large cell: 5 s on one H100."]}